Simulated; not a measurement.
{"formula": "MgMn3(P2O7)2", "space_group": "P2_1/c", "property": "refractive index and optical absorption", "method": {"name": "r²SCAN+U by independent particles, moved to HSE06's gap, without excitons, local fields, phonons or spin–orbit coupling", "program": "dft", "known_error": "We have no test on magnets, and in our tests on 54 other crystals with direct gaps over 1.2 eV, it missed the refractive index measured below the gap by 3% on average."}, "notes": ["In a magnet one shift for all transitions is crude, and those within an ion's own shell, which colour many such crystals, are missing.", "The onsets share the error of HSE06's gap. We have no test on such salts of divalent manganese, and in our tests on ten ionic halides without moments, to which it gave 4 to 6 eV, HSE06 was 1.1 to 2.6 eV narrower than the measured band gap.", "The remaining notes are on the crystal's structure and ground state.", "In our tests on oxides of divalent Mn or Ni, the gap in r²SCAN with a U was mostly too narrow, by up to 1.8 eV.", "r²SCAN+U can choose the wrong magnetic order, or give one to a crystal that really has none."], "caution": "The crystal's structure or ground state is in some doubt; see the notes after the results.", "structure": {"cell": {"a": 7.426, "b": 7.406, "c": 9.84, "beta": 113.52}, "sites": [["Mg", "2a", 0, 0, 0], ["Mn", "2b", 0.5, 0, 0], ["Mn", "4e", 0.3105, 0.1231, 0.4784], ["P", "4e", 0.0882, 0.1001, 0.6973], ["P", "4e", 0.3553, 0.7039, 0.1824], ["O", "4e", 0.1204, 0.5599, 0.8279], ["O", "4e", 0.1222, 0.2497, 0.6047], ["O", "4e", 0.1619, 0.5838, 0.1484], ["O", "4e", 0.2132, 0.1214, 0.8651], ["O", "4e", 0.2817, 0.6198, 0.6002], ["O", "4e", 0.4744, 0.5978, 0.1148], ["O", "4e", 0.4593, 0.7144, 0.3501]], "relaxed_in": "r²SCAN+U (U = 1.7 eV on Mn)", "starting_structure": "a calculated one from the Materials Project"}, "values": {"refractive_index_at_long_wavelengths": 1.69, "electronic_permittivity": 2.85, "refractive_index_at_589_nm": 1.7, "birefringence_at_long_wavelengths": 0.004, "birefringence_at_589_nm": 0.005, "abbe_number": 66, "onset_of_direct_absorption_at_1_per_μm_eV": 5.66, "onset_above_band_gap_eV": 0.68, "onset_of_direct_absorption_at_10_per_μm_eV": 7.55, "direct_absorption_at_589_nm_per_μm": 0, "efficiency_of_an_ideal_solar_cell_0.5_μm_thick_by_direct_absorption_percent": 0.0}, "ground_state": {"method": "r²SCAN+U", "program": "dft", "energy_above_hull_meV_per_atom": 59, "magnetic_order": "ferrimagnetic", "kind_of_order_is_decided_in_this_method": false}, "notes_on_the_results": {"notes": ["Every transition is moved up by 1.02 eV, which makes the least direct gap 4.99 eV, as in HSE06. That is also its band gap.", "The transition across r²SCAN+U's least direct gap, at Γ, is forbidden or nearly so: its Kane energy 2|p|²/m is under 0.01 eV. The first transition at that point whose mean Kane energy is 1 eV or more lies 2.23 eV higher.", "Direct absorption that is under 1 per μm, but can still matter in a thick piece, begins at the least direct gap of 4.99 eV.", "Some polarisation reaches 1 per μm at 5.62 eV, and at 6.10 eV all of them do, a spread of 0.48 eV. The first polarisation lies along b and the last at 13° from a, 90° apart. In between, the strongest absorption falls back to 0.85 per μm, at 5.99 eV.", "The remaining notes are on the crystal's structure and ground state.", "The magnetic order is undecided, since the lowest states are too close to rank with confidence.", "The gap depends on the order: in r²SCAN+U and on the same k-points, another state, with opposed spins and no net moment, has a gap that is 0.06 eV wider."]}, "run_times": {"this_property": ["HSE06 single point with band energies (44 atoms, 12 k-points, bands at 8 k-points, spin-polarised): 2.3 min on 16 vCPUs (Intel Xeon).", "r²SCAN+U single point with independent-particle optics (44 atoms, 80 k-points, 309 bands, k·p interpolation between the k-points, spin-polarised): 3.0 min on 16 vCPUs (Intel Xeon).", "r²SCAN+U single point with independent-particle optics (44 atoms, 80 k-points, 1 k-point for the optics, 100 empty bands, spin-polarised): 2.3 min on 16 vCPUs (Intel Xeon).", "Together these used 2.0 vCPU-hours."]}}